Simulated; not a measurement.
{"formula": "Nb2Pd5Pt5", "space_group": "C2/m", "property": "relaxed structure and formation energy", "method": {"name": "r²SCAN", "program": "our DFT code", "known_error": "On alloys and other crystals with few anions or none in our tests, it missed measured formation enthalpies by 0.05 eV per atom and volumes by 1.5% on average. Its competing phases and elements may have used any of our builds. Put on one zero, their energies agreed within 0.13 meV per atom in nine of ten, but about one magnetic run in fifty ended in another state."}, "notes": ["A learned potential took the relaxation's first steps, and DFT finished it. No distortion of lower symmetry was looked for, except any that an order of spins or orbitals brings, so the crystal may be unstable against one.", "The values with spin–orbit coupling rest on a further run, with no atom moved. All the others leave it out. In our tests on six compounds, our DFT code and VASP differed by 0.01 eV per atom on average in the coupling's effect on the formation energy.", "The hull is built from a list of measured and predicted phases of these elements, in the same method. Most of those were relaxed by a learned potential and then loosely by DFT, which in a few left the potential's cell as it was.", "In our tests the cohesive energies of 22 transition metals missed by 0.4 eV per atom on average, and a compound carries its elements' errors in proportion.", "The states at the Fermi level are averaged over about 0.1 eV.", "A label such as Pd1 counts that element's sites, in the structure's order.", "The formation energy is relative to bcc Nb, fcc Pd (ferromagnetic in r²SCAN, unlike the real metal; the moments lower that metal by about 10 meV per Pd atom) and fcc Pt.", "Our list of phases has no other structure of this formula, so none was compared."], "values": {"formation_energy_eV_per_atom": -0.496, "energy_above_hull_meV_per_atom": 0, "cohesive_energy_eV_per_atom": 5.64, "band_gap_eV": 0.0, "states_at_fermi_level_per_eV_per_atom": 0.49, "unenhanced_sommerfeld_coefficient_mJ_per_K2_per_mol_of_atoms": 1.15, "density_g_per_cm3": 15.27, "volume_Å3_per_atom": 15.35, "magnetic_order": "none", "formation_energy_with_spin_orbit_eV_per_atom": -0.483, "band_gap_with_spin_orbit_eV": 0.0, "states_at_fermi_level_with_spin_orbit_per_eV_per_atom": 0.53, "dimensions_of_bonding": 3, "is_polar": false, "nearest_neighbours_Å": {"Nb–Pt": 2.72, "Pt–Pt": 2.72, "Nb–Pd": 2.74, "Pd–Pt": 2.76}, "neighbours": {"Nb": "7 Pt at 2.72 to 2.82 Å and 5 Pd at 2.74 to 2.83 Å [cuboctahedron]", "Pd1": "2 Nb at 2.76 Å, 8 Pt (4 at 2.78 and 4 at 2.80 Å) and 2 Pd at 2.86 Å [cuboctahedron]", "Pd2": "5 Pt (2 at 2.76, 2 at 2.80 and 1 at 2.88 Å), 5 Pd (2 at 2.77, 2 at 2.81 and 1 at 2.82 Å) and 2 Nb at 2.78 and 2.83 Å [cuboctahedron]", "Pd3": "2 Nb at 2.74 Å, 6 Pt at 2.76 to 2.87 Å and 4 Pd (2 at 2.77, 1 at 2.82 and 1 at 2.86 Å) [cuboctahedron]", "Pt1": "2 Pt at 2.72 Å, 6 Pd at 2.76 Å and 4 Nb at 2.82 Å [cuboctahedron]", "Pt2": "4 Pt (1 at 2.76, 2 at 2.77 and 1 at 2.84 Å), 3 Nb (1 at 2.77 and 2 at 2.78 Å) and 5 Pd (2 at 2.78, 1 at 2.79 and 2 at 2.81 Å) [cuboctahedron]", "Pt3": "2 Nb at 2.72 Å, 3 Pt (1 at 2.72, 1 at 2.76 and 1 at 2.84 Å) and 7 Pd (4 at 2.80, 2 at 2.87 and 1 at 2.88 Å) [cuboctahedron]"}, "shortest_distances_of_other_pairs_Å": {"Nb–Nb": 3.93}, "lowest_mixture_of_other_formulas": [{"formula": "NbPdPt2", "space_group": "Pmmn", "share_of_atoms": 0.4, "formation_energy_eV_per_atom": -0.683, "structure_is_by_analogy": true}, {"formula": "NbPd4Pt4", "space_group": "I4/mmm", "share_of_atoms": 0.375, "formation_energy_eV_per_atom": -0.375, "structure_is_from": "Alexandria"}, {"formula": "NbPd6Pt2", "space_group": "C2/m", "share_of_atoms": 0.225, "formation_energy_eV_per_atom": -0.337, "structure_is_from": "Alexandria"}], "energy_above_that_mixture_meV_per_atom": -7}, "structure": {"cell": {"a": 11.769, "b": 3.926, "c": 8.855, "beta": 115.78}, "sites": [["Nb", "4i", 0.0854, 0, 0.7544], ["Pd", "2a", 0, 0, 0], ["Pd", "4i", 0.1651, 0, 0.5017], ["Pd", "4i", 0.2544, 0, 0.2538], ["Pt", "2d", 0, 0.5, 0.5], ["Pt", "4i", 0.3327, 0, 0.9983], ["Pt", "4i", 0.4242, 0, 0.7493]], "relaxed_in": "r²SCAN", "before_relaxation": {"source": "a calculated one from the Alexandria database", "space_group": "C2/m", "cell": {"a": 11.868, "b": 3.961, "c": 8.929, "beta": 115.85}, "sites": [["Nb", "4i", 0.0852, 0, 0.7545], ["Pd", "2a", 0, 0, 0], ["Pd", "4i", 0.1651, 0, 0.5016], ["Pd", "4i", 0.2541, 0, 0.2532], ["Pt", "2d", 0, 0.5, 0.5], ["Pt", "4i", 0.3328, 0, 0.9986], ["Pt", "4i", 0.4238, 0, 0.7493]]}}, "notes_on_the_results": {"notes": ["The relaxed crystal is itself among the listed phases, one from Alexandria.", "No lower state came from starting with parallel spins."]}, "run_times": {"relaxation_and_ground_state": ["The learned potential PET-MAD, first guess at the structure, which DFT may not use (12 atoms): 13 s on 4 vCPUs (Intel Xeon).", "Our DFT code, r²SCAN single point, 2 runs (12 atoms): 13 s (200 k-points, light settings) and 19 s (54 k-points, spin-polarised) on 4 vCPUs (AMD EPYC).", "Our DFT code, r²SCAN single point, 3 runs (12 atoms): from 9 s (525 k-points) to 11 s (200 k-points, spin-polarised, light settings) on 16 vCPUs (AMD EPYC), summing to 31 s.", "Our DFT code, r²SCAN relaxation (12 atoms, 240 k-points, 5 steps): 14 s on 16 vCPUs (AMD EPYC).", "Our DFT code, r²SCAN single point with band energies (12 atoms, 240 k-points, bands at 314 k-points): 14 s on 16 vCPUs (AMD EPYC).", "Our DFT code, r²SCAN single point with density of states (12 atoms, 108 k-points, 864-point k-mesh for the density of states): 19 s on 16 vCPUs (AMD EPYC).", "Our DFT code, r²SCAN+SOC single point with density of states (12 atoms, 108 k-points, 864-point k-mesh for the density of states): 62 s on 16 vCPUs (AMD EPYC).", "Together these used 40 vCPU-minutes."]}}